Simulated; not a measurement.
{"formula": "ZnCoO(PO4)", "space_group": "P-1", "property": "effective masses", "method": {"name": "r²SCAN+U without spin–orbit coupling or phonons, as the bare bands' conductivity masses, averaged over each edge's carriers at 300 K", "program": "The DFT code and BoltzTraP2 26.3.1"}, "notes": ["A carrier's mass is the harmonic mean over directions.", "The distance to the next band is the least at one k-point, among the states within 0.1 eV of the edge.", "The moments are held in their order, which a real crystal may have lost at 300 K. Another order, even of nearly the same energy, can halve or double a heavy mass.", "Values are capped at 50 mₑ. A heavier mass is only rough, and the interpolation's noise can make it far too light.", "These masses can depend strongly on the U, and with the same U two codes differed by a quarter in one of our tests. Real carriers in such a crystal may hop as small polarons, which are left out.", "The remaining notes are on the crystal's structure and ground state.", "In our tests on oxides, the gap in r²SCAN with a U missed measured ones by 0.5 eV on average, and was about as often too wide as too narrow.", "r²SCAN+U can choose the wrong magnetic order, or give one to a crystal that really has none."], "caution": "Some of these results are doubtful; see the notes after them.", "structure": {"cell": {"a": 5.136, "b": 5.484, "c": 6.833, "alpha": 105.14, "beta": 106.13, "gamma": 100.36}, "sites": [["Zn", "2i", 0.2722, 0.6546, 0.2648], ["Co", "1a", 0, 0, 0], ["Co", "1b", 0, 0, 0.5], ["P", "2i", 0.3277, 0.6402, 0.7603], ["O", "2i", 0.0912, 0.638, 0.8634], ["O", "2i", 0.1086, 0.9468, 0.262], ["O", "2i", 0.2603, 0.7662, 0.5825], ["O", "2i", 0.3356, 0.3528, 0.6562], ["O", "2i", 0.3888, 0.2264, 0.0645]], "relaxed_in": "r²SCAN+U (U = 2.3 eV on Co)", "starting_structure": "a calculated one from the Materials Project"}, "values": {"electron_mass_mₑ": 11, "electron_masses_by_direction_mₑ": {"at 3° from c": 4.1, "at 6° from the normal to the ac plane": 40, "at 11° from the normal to the bc plane": "over 50"}, "electron_density_of_states_mass_mₑ": 11, "effective_density_of_conduction_states_at_300_K_per_cm3": 8.9e+20, "distance_to_the_next_conduction_band_of_its_spin_eV": 0.0, "hole_mass_mₑ": 1.8, "hole_masses_by_direction_mₑ": {"at 3° from c": 0.73, "at 24° from [110]": 4.0, "at 12° from [1−10]": 11}, "hole_density_of_states_mass_mₑ": 2.7, "effective_density_of_valence_states_at_300_K_per_cm3": 1.1e+20, "distance_to_the_next_valence_band_of_its_spin_eV": 0.01}, "ground_state": {"method": "r²SCAN+U", "program": "dft", "energy_above_hull_meV_per_atom": 49, "magnetic_order": "antiferromagnetic", "kind_of_order_is_decided_in_this_method": false}, "notes_on_the_results": {"notes": ["Electrons: 4.10 mₑ at 3° from c, 40.5 at 6° from the normal to the ac plane and 77 at 11° from the normal to the bc plane, with a harmonic mean of 10.7. Their density-of-states mass, with all bands and valleys, is 10.8 mₑ. At the edge's own wavevector, the next band of its spin lies 0.06 eV higher. Among the states within 0.1 eV of the edge, that vertical distance falls to zero.", "The gap of these bands, 1.67 eV, is well under HSE06's, 3.06, but HSE06 can overstate the gaps of such compounds, so either may be the nearer.", "The magnetic cell is twice as large as the crystal's primitive cell. That folds the bands, so the next band can be the same one, brought from another wavevector.", "The remaining notes are on the crystal's structure and ground state.", "The crystal's relaxation began in space group P1 with 16 atoms in the primitive cell, and ended within 0.03 Å of the higher symmetry of space group P-1."], "on_the_method": {"known_error": "We have no test on magnets or on bands as narrow as its electrons', whose masses depend strongly on the functional and the U, and whose real carriers often hop as small polarons."}}, "run_times": {"this_property": ["r²SCAN+U single point with band energies, 5 runs (32 atoms, 120 k-points, spin-polarised): from 89 s (bands at 86 k-points) to 5.0 min (bands at 262 k-points) on 16 vCPUs, summing to 17 min.", "BoltzTraP2, band interpolation and Boltzmann transport (32 atoms, 14 bands, 613 irreducible k-points): 9 s on 4 vCPUs (Intel Xeon).", "Together these used 4.6 vCPU-hours."]}}